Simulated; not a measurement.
{"formula": "V7Zn", "space_group": "R-3m", "property": "plasma frequency and Fermi velocity", "method": {"name": "r²SCAN", "program": "The DFT code and BoltzTraP2 26.3.1", "known_error": "In our tests on 28 metals, its plasma frequencies missed the measured ones by 13% in the median and were mostly too high, most of all in the magnets Fe and FeSn, at 1.7 and 2.6 times the measured."}, "notes": ["BoltzTraP2 interpolated the bands from 125 irreducible k-points. The sums over the Fermi surface are at 300 K, without spin–orbit coupling. The plasma frequency is Drude's, unscreened. All electrons are taken to have one mean free path λ, which isn't calculated. Correlations that make electrons heavier are left out.", "These are the figures of the magnetic order that is given, and can change much with that order."], "caution": "The crystal's structure or ground state is in some doubt; see the notes after the results.", "values": {"plasma_frequency_eV": 3.96, "rms_fermi_velocity_1e5_m_per_s": 2.95, "resistivity_times_mean_free_path_1e-16_ohm_m2": 9.89, "lowest_plasma_frequency_eV": 3.88, "highest_plasma_frequency_eV": 4.11, "resistivity_times_mean_free_path_along_best_axis_1e-16_ohm_m2": 9.22, "resistivity_times_mean_free_path_along_worst_axis_1e-16_ohm_m2": 10.3, "spin_polarisation_of_current_percent": -2}, "structure": {"cell": {"a": 8.544, "c": 10.158}, "sites": [["V", "6c", 0, 0, 0.1232], ["V", "18h", 0.163, 0.837, 0.9567], ["V", "18h", 0.1648, 0.8352, 0.2052], ["Zn", "6c", 0, 0, 0.3761]], "relaxed_in": "r²SCAN", "starting_structure": "a calculated one from the Alexandria database"}, "ground_state": {"method": "r²SCAN", "program": "dft", "energy_above_hull_meV_per_atom": 24, "magnetic_order": "ferrimagnetic", "kind_of_order_is_decided_in_this_method": false}, "notes_on_the_results": {"notes": ["The plasma frequency is 3.88 eV in the ab plane and 4.11 along c, with a root mean square of 3.96.", "The resistivity times λ is 10.3 × 10⁻¹⁶ Ω m² in the ab plane and 9.22 along c, with a harmonic mean of 9.89.", "The mean plasma frequency is 2.77 eV for the majority spin and 2.83 eV for the minority spin, which add in squares. In these sums the two spins have 0.47 and 0.46 states per eV and atom, with root-mean-square velocities of 2.91 and 2.99 × 10⁵ m/s. With one relaxation time, the current's spin polarisation is 2%, in favour of the minority spin.", "The remaining notes are on the crystal's structure and ground state.", "The magnetic order is undecided, since the lowest states are too close to rank with confidence. DFT often gives a metal weak moments that the real one lacks, so this one's may not be real."]}, "run_times": {"this_property": ["r²SCAN single point with band energies, 3 runs (16 atoms, 432 k-points, spin-polarised): from 31 s (bands at 58 k-points) to 53 s (bands at 320 k-points) on 16 vCPUs (AMD EPYC), summing to 2.0 min.", "BoltzTraP2, band interpolation and Boltzmann transport, 2 runs (16 atoms, 32 bands): 6 s (58 irreducible k-points) and 6 s (125 irreducible k-points) on 4 vCPUs (Intel Xeon).", "Together these used 33 vCPU-minutes."]}}